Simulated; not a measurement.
{"formula": "RbTlBeBr4", "space_group": "P2_1/m", "property": "relaxed structure and formation energy", "method": {"name": "r²SCAN+rVV10", "program": "our DFT code"}, "notes": ["The values with spin–orbit coupling rest on a further run, with no atom moved. All the others leave it out. In our tests on six compounds, our DFT code and VASP differed by 0.01 eV per atom on average in the coupling's effect on the formation energy.", "The hull is built from a list of measured and predicted phases of these elements, in the same method. Most of those were relaxed by a learned potential and then loosely by DFT, which in a few left the potential's cell as it was.", "Without spin–orbit coupling, which lowers free atoms of Tl, Pb, Bi and Po, the cohesive energy is too high.", "A label such as Br1 counts that element's sites, in the structure's order.", "The formation energy is relative to bcc Rb, hcp Tl, hcp Be and solid Br₂.", "Our list of phases has no other structure of this formula, so none was compared.", "Without spin–orbit coupling, the gap in r²SCAN+rVV10 of a halide of Tl or Pb is typically about 10% too narrow.", "With spin–orbit coupling a gap in r²SCAN+rVV10 is usually too narrow, so it needn't be nearer the real one than the gap without."], "values": {"formation_energy_eV_per_atom": -1.377, "energy_above_hull_meV_per_atom": 7, "cohesive_energy_eV_per_atom": 3.23, "band_gap_eV": 4.58, "gap_is_direct": false, "least_direct_gap_eV": 4.64, "density_g_per_cm3": 4.75, "volume_Å3_per_atom": 30.88, "magnetic_order": "none", "formation_energy_with_spin_orbit_eV_per_atom": -1.348, "band_gap_with_spin_orbit_eV": 4.14, "least_direct_gap_with_spin_orbit_eV": 4.2, "dimensions_of_bonding": 3, "is_polar": false, "nearest_neighbours_Å": {"Be–Br": 2.18, "Rb–Br": 3.32, "Tl–Br": 3.33}, "neighbours": {"Rb": "9 Br at 3.32 to 3.67 Å and 1 Be at 3.68 Å", "Tl": "8 Br at 3.33 to 3.69 Å", "Be": "4 Br (1 at 2.18, 2 at 2.19 and 1 at 2.22 Å) [BeBr₄ tetrahedron, angles 106 to 113°]", "Br1": "1 Be at 2.18 Å, 1 Rb at 3.32 Å and 3 Tl (1 at 3.43 and 2 at 3.62 Å)", "Br2": "1 Be at 2.22 Å, 4 Rb (1 at 3.40, 1 at 3.52 and 2 at 3.67 Å) and 1 Tl at 3.69 Å", "Br3": "1 Be at 2.19 Å, 2 Tl at 3.33 and 3.37 Å and 2 Rb at 3.44 and 3.55 Å"}, "shortest_distances_of_other_pairs_Å": {"Tl–Be": 3.91}, "lowest_mixture_of_other_formulas": [{"formula": "Rb2BeBr4", "space_group": "P2_1/c", "share_of_atoms": 0.5, "formation_energy_eV_per_atom": -1.699, "structure_is_by_analogy": true}, {"formula": "Tl2BeBr4", "space_group": "P2_1/m", "share_of_atoms": 0.5, "formation_energy_eV_per_atom": -1.071, "structure_is_by_analogy": true}], "energy_above_that_mixture_meV_per_atom": 7}, "structure": {"cell": {"a": 6.867, "b": 7.113, "c": 9.366, "beta": 109.07}, "sites": [["Rb", "2e", 0.2026, 0.25, 0.0316], ["Tl", "2e", 0.3102, 0.25, 0.589], ["Be", "2e", 0.8202, 0.25, 0.2295], ["Br", "2e", 0.598, 0.25, 0.3511], ["Br", "2e", 0.6707, 0.25, 0.9802], ["Br", "4f", 0.0215, 0.0042, 0.293]], "relaxed_in": "r²SCAN+rVV10", "before_relaxation": {"source": "a calculated one from the Alexandria database", "space_group": "P2_1/m", "cell": {"a": 7.238, "b": 7.221, "c": 9.88, "beta": 105.71}, "sites": [["Rb", "2e", 0.2205, 0.25, 0.0368], ["Tl", "2e", 0.2683, 0.25, 0.5561], ["Be", "2e", 0.8112, 0.25, 0.2264], ["Br", "2e", 0.5948, 0.25, 0.3442], ["Br", "2e", 0.6894, 0.25, 0.997], ["Br", "4f", 0.0036, 0.0069, 0.2852]]}}, "notes_on_the_results": {"notes": ["DFT reaches this structure both by itself and after a learned potential has taken the relaxation's first steps. No distortion of lower symmetry was looked for, except any that an order of spins or orbitals brings, so the crystal may be unstable against one.", "Through its 8 Br, Tl shares edges with 4 Tl and 3 Be, and corners with 2 Tl and 2 Be. Through its 4 Br, Be shares edges with 3 Tl, and corners with 2 Tl. That count leaves out Rb.", "No moments survive from a start with parallel spins.", "The band gap is indirect, from a point near k = (0, 0.41, 0.5) to the zone-boundary point k = (0, 0, 0.5). The least direct gap lies at the zone-boundary point k = (0, 0, 0.5). Here k is in the reciprocal axes of the conventional cell."], "on_the_method": {"known_error": "On compounds with a large volume per atom in our tests, it missed measured formation enthalpies by 0.06 eV per atom and volumes by 1.7% on average. Its competing phases and elements may have used any of our builds. Put on one zero, their energies agreed within 0.13 meV per atom in nine of ten, but about one magnetic run in fifty ended in another state."}}, "run_times": {"relaxation_and_ground_state": ["The learned potential PET-MAD, first guess at the structure, which DFT may not use (14 atoms): 15 s on 4 vCPUs (AMD EPYC).", "Our DFT code, r²SCAN+rVV10 single point, 2 runs (14 atoms): 21 s (24 k-points, spin-polarised) and 23 s (18 k-points) on 4 vCPUs (Intel Xeon).", "Our DFT code, r²SCAN+rVV10 single point (14 atoms, 24 k-points, spin-polarised): 8 s on 16 vCPUs (AMD EPYC).", "Our DFT code, r²SCAN+rVV10 relaxation, 4 runs (14 atoms): from 9 s (24 k-points, 7 steps) to 21 s (18 k-points, 4 steps) on 16 vCPUs, summing to 49 s.", "Our DFT code, r²SCAN+rVV10 single point with band energies, 3 runs (14 atoms, 24 k-points): from 5 s (bands at 16 k-points) to 13 s (bands at 77 k-points) on 16 vCPUs (AMD EPYC), summing to 24 s.", "Our DFT code, r²SCAN+rVV10+SOC single point with band energies, 2 runs (14 atoms, 18 k-points): 11 s (bands at 13 k-points) and 15 s (with a search for the band edges over many further k-points) on 16 vCPUs (AMD EPYC).", "Together these used 32 vCPU-minutes."]}}